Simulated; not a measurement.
{"property": "adsorption energy", "adsorbate": "SiCl4", "adsorbate_name": "silicon tetrachloride", "adsorbate_formula": "Cl4Si", "surface": "bare anatase TiO₂(101)", "series": ["Adsorption of the chlorosilanes on bare anatase TiO₂(101), changing the number of Cl", "Adsorption of the methylchlorosilanes on bare anatase TiO₂(101), changing the number of Cl", "Adsorption of the compounds SiX4 on bare anatase TiO₂(101), changing the ligands", "Adsorption of the compounds MCl4 on bare anatase TiO₂(101), changing the central atom M", "Adsorption of SiCl4 on bare oxides, changing the oxide", "Adsorption of SiCl4 on bare TiO₂ and SrTiO₃, changing the form and face"], "definition": "The energy of the slab with one adsorbate, less those of the relaxed clean slab and the free adsorbate, so that a negative one means binding. It has no zero-point, thermal or spin–orbit term.", "method": "Plane-wave PAW DFT, with a dipole correction and Gaussian smearing of 0.01 eV, extrapolated to none. r²SCAN+rVV10 relaxed the slabs at a cutoff of 570 eV with the Γ point. rev-vdW-DF2, RPBE-D3, HSE06-D3 and ωB97M-V are self-consistent single points on those structures, at 510 eV (570 for ωB97M-V). D3 is the dftd3 library's, with zero damping for RPBE and Becke–Johnson damping for HSE06. The free adsorbate is in a box, at Γ. The DFT code's cutoffs are the middle of a smooth edge, and its single points have its search for lower electronic states. The slab's runs have no spin, and that with the adsorbate was tested for a magnetic state.", "slab": "The slab was cut from the bulk crystal, with 4 corrugated layers, of which the lowest is held. Its back is bare and relaxed. Its cell has 96 O and 48 Ti, and one adsorbate on one side, which is 0.86 per nm².", "search": "The learned potential PET-MAD with D3 and another learned potential proposed poses from 208 starts and 48 further moves. DFT took a few steps in 8 trials, and went on to relax 4. The search was for the whole molecule, and didn't look for its reactions, whose products may lie much lower. Starts were put in contact, so a barrier may lie between the gas and a structure here.", "known_errors": "Against 25 measured energies of small molecules on bare MgO, TiO₂ and ZnO, r²SCAN+rVV10 passed our check. It missed them by 0.12 eV on average (20% of their mean), always binding too strongly, and changes between like cases by 0.08 eV (23%). The other methods' errors in the energies were 9% in rev-vdW-DF2, 17% in RPBE-D3, 24% in HSE06-D3 and 19% in ωB97M-V. None of those adsorbates had Cl or Si, so this case counts as unchecked. In 76 adsorptions of molecules on silicon and, less often, its oxide and nitride, mostly weak ones, the mean differences from our values corrected to CCSD(T) were 8% (0.05 eV) for r²SCAN+rVV10, 10% for rev-vdW-DF2, 12% for ωB97M-V, 15% for RPBE-D3 and 17% for HSE06-D3. In 70 random cases, two searches that were at least as thorough as this one differed by over 0.05 eV in five (by up to 1.2 eV, or about 50%), and in a sixth only one of them found a minimum with the molecule whole. So a lower structure is missed in a few per cent or more. In 25 cases, 1.3 to 2 times the area moved the energy by 0.02 eV on average (1%), and 0.19 at most. In 27 cases on nine crystalline faces, a slab half as thick again moved it by 0.01 eV on average (1%) and 0.08 at most, but on rutile TiO₂(110) the thickness moved it by up to 0.3 eV (12%).", "adsorption_energy_eV": {"r²SCAN+rVV10": -0.66, "rev-vdW-DF2": -0.51, "RPBE-D3": -0.52, "HSE06-D3": -0.81, "ωB97M-V": -0.71}, "agreement": "The 5 functionals agree on the sign. They span 0.30 eV, or 45% of r²SCAN+rVV10's value.", "lower_product_from_another_start": {"about": "So in r²SCAN+rVV10 the whole adsorbate is at best metastable. The barrier to this wasn't calculated and may be high, and other products may lie lower.", "binding": "It is split into Cl3Si (bonded to the surface's O and Ti) and Cl (bonded to the surface's Ti). Within the adsorbate 1 Si–Cl bond opened.", "energy_from_the_same_zero_eV": {"r²SCAN+rVV10": -1.64, "rev-vdW-DF2": -1.32, "RPBE-D3": -1.16, "HSE06-D3": -1.81, "ωB97M-V": -1.67}}, "log10_of_the_desorption_rate_per_s": {"about": "Only an estimate, which takes the binding energy for the barrier. Its prefactor of 1e16 per second is assumed, and could be off by two or three powers of ten. Each 0.1 eV of error in the energy is about another, and r²SCAN+rVV10 mostly binds too strongly, so the true rate is probably higher, and may lie outside the range. A reaction may come first.", "150 °C": {"r²SCAN+rVV10": 8, "range_over_the_functionals": [6, 10]}, "300 °C": {"r²SCAN+rVV10": 10, "range_over_the_functionals": [9, 12]}}, "in_r²SCAN+rVV10": {"geometry": {"about": "A bond here is a distance within 0.4 Å of the sum of two covalent radii, or 0.3 Å with H, and a partial one within about 0.7 Å.", "binding": "Its Cl is near enough to the surface's Ti for a long or partial bond.", "bonds_to_the_surface": {"adsorbate Cl (which had bonds to 1 Si) to surface Ti (which had bonds to 5 O)": {"ang": [3.03], "bond_index_ICOBI": [0.1]}}, "height_of_its_lowest_Cl_over_the_outermost_O_ang": 1.91, "its_most_changed_bonds_free_and_adsorbed_ang": {"Si–Cl": [[2.022, 2.041], [2.022, 2.041], [2.022, 2.004], [2.022, 2.018]]}, "largest_move_in_the_slab_but_for_H_ang": {"O": 0.06}, "shortest_distance_to_its_periodic_images_ang": 7.74}, "parts_of_the_energy_eV": {"straining_the_slab": 0.02, "straining_the_adsorbate": 0.02, "joining_the_two_in_those_shapes": -0.7}, "rVV10's_term_within_the_whole_eV": -0.38, "bader_charges_e": {"net_on_the_adsorbate's_atoms": 0.04, "at_its_closest_bonds_before_and_after": {"adsorbate Cl (which had bonds to 1 Si)": [-0.76, -0.75], "surface Ti (which had bonds to 5 O)": [2.29, 2.3]}}, "dipole_of_the_free_adsorbate_debye": 0.0, "shift_of_the_vacuum_level_on_adsorption_eV": -0.39, "vibrations": {"about": "Harmonic and unscaled. The slab is fixed. Modes against the surface are rough, and those under 100 cm⁻¹ aren't listed.", "free_per_cm": [614, 611, 611, 416, 218, 218, 218, 145, 145], "adsorbed_per_cm": [630, 600, 579, 410, 227, 220, 213, 163, 151], "change_of_zero_point_energy_on_adsorption_eV": 0.02}, "other_relaxed_structures": [{"binding": "Its Cl is near enough to the surface's Ti for a long or partial bond.", "closest_bonds": ["adsorbate Cl (which had bonds to 1 Si) to surface Ti (which had bonds to 5 O), 3.09 Å"], "energy_from_the_same_zero_eV": -0.57}, {"binding": "1 of its Cl is bonded to 1 Ti of the surface.", "closest_bonds": ["adsorbate Cl (which had bonds to 1 Si) to surface Ti (which had bonds to 5 O), 2.93 Å"], "energy_from_the_same_zero_eV": -0.55}], "structure": {"about": "In Å, from the slab's nearest atom, with z along the outward normal.", "cell_ang": [[11.325, 0.0, 0.0], [0.0, 10.247, 0.0], [0.0, 0.0, 34.0]], "adsorbate": ["Si 1.89 -0.51 3.65", "Cl 1.89 1.49 3.58", "Cl 1.89 -1.16 5.56", "Cl 0.21 -1.25 2.76", "Cl 3.57 -1.25 2.76"], "nearest_atoms_of_the_slab": ["Ti 0.00 0.00 0.00", "Ti 3.79 0.00 0.00", "O 1.89 -0.48 0.14", "O 0.00 1.62 0.86", "O 3.78 1.62 0.86", "O -1.89 -0.51 0.20", "O 5.68 -0.51 0.20", "O 1.89 -3.51 0.82", "O 0.00 -1.95 -0.59", "O 3.78 -1.95 -0.59", "O -1.87 -3.51 0.84", "O 5.66 -3.51 0.84"]}}, "orbital_levels_from_the_vacuum_eV": {"about": "A thin slab's edges differ from a thick crystal's, and may be those of either face. An empty level within 1.2 eV of the vacuum is left out.", "r²SCAN+rVV10": {"clean_slab_over_the_whole_zone": {"highest_filled": -7.73, "lowest_empty": -4.96}, "free_adsorbate": {"highest_filled": -8.47, "lowest_empty": -1.39}, "clean_slab_on_the_mesh": {"highest_filled": -7.85, "lowest_empty": -4.96}, "with_the_adsorbate_on_the_mesh": {"highest_filled": -7.47, "lowest_empty": -4.58, "shares_of_those_on_the_adsorbate": [0.0, 0.0]}}, "HSE06": {"clean_slab_over_the_whole_zone": {"highest_filled": -8.46, "lowest_empty": -4.55}, "free_adsorbate": {"highest_filled": -9.15, "lowest_empty": -1.26}, "clean_slab_on_the_mesh": {"highest_filled": -8.58, "lowest_empty": -4.55}, "with_the_adsorbate_on_the_mesh": {"highest_filled": -8.21, "lowest_empty": -4.18, "shares_of_those_on_the_adsorbate": [0.0, 0.0]}}}, "runs_below": "They are those on the slab with its adsorbate, and any that ran out of memory. The references' had like inputs, and are left out with their warnings. The first steps were stopped after six on purpose, which the DFT code can call a failure.", "run_times": ["relaxations with a learned potential, and not DFT (149 atoms): 15 s on one shared H100.", "search for poses with the learned potential PET-MAD-S 1.6.0 and D3 (149 atoms): 1,616 s on 16 vCPUs (AMD EPYC).", "r²SCAN+rVV10 first steps from several poses in the DFT code, 3 runs (149 atoms): 221 to 409 s each on 8 vCPUs (AMD EPYC).", "r²SCAN+rVV10 relaxation, 3 runs (149 atoms): 48 to 248 s each on 8 vCPUs (AMD EPYC).", "r²SCAN+rVV10 forces at displaced structures, for vibrations, in the DFT code (149 atoms): 1,107 s on 8 vCPUs (AMD EPYC).", "run in the DFT code that needed more memory, 2 runs: 247 to 260 s each on 8 vCPUs (AMD EPYC).", "r²SCAN+rVV10 single point, 2 runs (149 atoms): 160 to 232 s each on 16 vCPUs (AMD EPYC).", "r²SCAN+rVV10 single point, 2 runs (149 atoms): 225 to 262 s each on 8 vCPUs (AMD EPYC).", "rev-vdW-DF2 and RPBE single points, 2 runs (149 atoms): 65 to 67 s each on 8 vCPUs (AMD EPYC).", "HSE06 single point, 2 runs (149 atoms): 16 to 17 s each on one H200.", "ωB97M-V single point, 2 runs (149 atoms): 30 to 32 s each on one H200."]}